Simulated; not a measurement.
{"formula": "BaFe2H6", "space_group": "P6/mmm", "property": "optical response and colour of a metal", "method": {"name": "r²SCAN", "program": "dft", "known_error": "In our tests on 21 metals, its reflectance near 633 nm missed the measured one by 4 percentage points in the median, but by 19 to 28 in copper, TiN and AuAl₂, and in an earlier test by 38 in VN."}, "notes": ["The spectrum is that of independent particles, without local fields or spin–orbit coupling. The free electrons' damping isn't calculated, but taken as 0.1 eV. The transitions between bands are smeared by 0.1 eV, and their lifetimes, which would smooth peaks and dips, are left out.", "A reflectance is a flat surface's at normal incidence, and the colour is that of its mirror reflection in daylight. They and ε are means over polarisations. The film is free-standing and has that mean ε, and the sunlight is AM1.5G. The sphere is far smaller than the wavelength, and a value for a range is a mean over photon energy. The dip is the lowest clear local minimum from 390 to 750 nm, and its place is only rough.", "These are the figures of the magnetic order that is given, and can change much with that order. The plasma energy and colour can be far off if the moments are false.", "The remaining notes are on the crystal's structure and ground state.", "r²SCAN can give a metal moments that are too large, or that the real one lacks, and can choose the wrong order.", "r²SCAN puts the magnetic metals Cr, Fe and Co too low in energy beside many of their compounds, so this crystal's energy above the hull may be too high."], "caution": "Some of these results are doubtful; see the notes after them.", "structure": {"cell": {"a": 4.556, "c": 5.16}, "sites": [["Ba", "1a", 0, 0, 0], ["Fe", "2d", "1/3", "2/3", 0.5], ["H", "6i", 0.5, 0, 0.2905]], "relaxed_in": "r²SCAN", "starting_structure": "a calculated one, made by putting other elements into a structure from the Materials Project or the Crystallography Open Database and relaxing it with the learned potential PET-OMat"}, "values": {"unscreened_plasma_energy_of_free_electrons_eV": null, "polarisation_of_plasmon_and_onset": "none, as they are those of the mean ε", "lowest_plasmon_eV": null, "interband_onset_eV": null, "reflectance_percent": {"450 nm": 20, "550 nm": 24, "633 nm": 28, "650 nm": 29}, "permittivity_at_633_nm": {"ε1": 2.7, "ε2": 4.8}, "dip_in_reflectance": {"wavelength_nm": 440, "reflectance_percent": 19}, "interband_ε2": {"0.5 eV": 12, "0.75 eV": 6.9, "1 eV": 4.0, "1.25 eV": 5.7, "1.5 eV": 6.5, "2 eV": 4.4, "3 eV": 3.9, "5 eV": 4.0}, "colour_CIELAB": {"L*": 56, "a*": -2, "b*": 4, "C*": 5}, "sunlight_absorbed_by_an_opaque_piece_percent": 71, "daylight_through_a_10_nm_film_percent": 61, "width_of_hyperbolic_range_eV": 0.19, "absorption_of_a_small_sphere_in_water_um2_per_um3": {"400 to 700 nm": 18, "700 to 1350 nm": 8.7}, "mean_interband_ε2_from_800_to_2500_nm": 6.3}, "ground_state": {"method": "r²SCAN", "program": "dft", "energy_above_hull_meV_per_atom": 10, "magnetic_order": "antiferromagnetic", "kind_of_order_is_decided_in_this_method": false}, "notes_on_the_results": {"notes": ["In this method it is a semimetal, whose few free carriers depend on how the Fermi level is smeared. Their plasma energy comes out about 1.3 eV (1.6 across c and 0.4 along c), which is too rough to count as a value, and the plasmon gets none either.", "Up to 8 eV, the mean ε₂ of the transitions between bands has local peaks of 6.8 at 1.6 eV, 6.2 at 5.3 eV and 6.0 at 6.4 eV. It is already over 1 at 0.3 eV, the lowest energy that is looked at, so no onset is given.", "At 633 nm, depending on the polarisation, it reflects 29% across c and 25% along c, a contrast of 4 points.", "Between 0.5 and 5 eV, a small sphere of it in water absorbs with its most prominent peak at 3.68 eV, where its cross-section for each volume is 40 μm² per μm³ and ε is 0.16 + 3.3i for the polarisation that absorbs most. The sphere's plasmon needs ε₁ near −3.5 and a small ε₂.", "From 0.44 eV to 0.63 eV the crystal is hyperbolic: ε₁ is negative for one polarisation and positive for another, and in both larger in size than ε₂. The loss matters least at 0.51 eV, where ε is −23 + 17i across c and 6.2 + 4.3i along c. Its lower end is set by the positive ε₁, and just beyond it ε is 5.1 + 5.1i along c. Its upper end is set by the negative ε₁, and just beyond it ε is −11 + 11i across c.", "The remaining notes are on the crystal's structure and ground state.", "The magnetic order is undecided, since the lowest states are too close to rank with confidence.", "The ground state's bands, in r²SCAN, touch or overlap only slightly, and that functional can close a real gap."]}, "run_times": {"this_property": ["r²SCAN single point with independent-particle optics (18 atoms, 605 k-points, 142 bands, k·p interpolation between the k-points, spin-polarised): 79 s on 16 vCPUs (Intel Xeon)."]}}